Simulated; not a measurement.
{"material": "amorphous Sb₁₉Ge₁₂Se₄₁Te₂₈", "nominal_atomic_percent": {"Ge": 12.0, "Sb": 19.0, "Se": 41.0, "Te": 28.0}, "how_its_cells_were_made": "A learned potential (a NEP) cooled 6 melts of about 100 atoms (starting temperature 1200 K) at 0.7 K/ps, under 0.3 GPa, and another, PET-MAD, annealed them. VASP, in r²SCAN+rVV10 without spin, then relaxed each glass's atoms and volume at 0 K. The melts were cooled under a load, which was chosen to bring six trial glasses near their measured densities. So fast a quench leaves more disorder than a real glass has, and the composition may really crystallise or unmix.", "cell": "Number 1 of 6. One cell's values scatter about the glass's.", "atoms_in_the_cell": {"Ge": 12, "Sb": 18, "Se": 40, "Te": 27}, "structure": {"method": "A learned potential's quench, last relaxed in r²SCAN+rVV10 by our DFT code.", "cubic_cell_side_angstrom": 14.717, "positions_angstrom": {"Ge": [[9.35, 0.54, 7.54], [0.92, 10.12, 0.72], [12.87, 0.54, 6.17], [2.62, 12.29, 3.0], [14.59, 0.85, 13.87], [1.81, 2.79, 1.38], [12.27, 8.85, 0.34], [9.48, 9.54, 2.57], [6.65, 11.45, 12.31], [7.97, 2.63, 1.2], [7.1, 6.86, 3.29], [2.44, 0.96, 11.22]], "Sb": [[12.07, 12.27, 8.54], [9.12, 8.22, 6.03], [10.77, 12.86, 4.61], [11.51, 5.3, 12.89], [4.97, 4.57, 2.0], [12.64, 1.68, 11.26], [7.5, 3.97, 7.08], [3.82, 11.89, 10.56], [11.15, 2.23, 0.22], [0.88, 6.05, 1.99], [4.52, 0.13, 4.27], [8.22, 5.2, 10.8], [4.73, 6.08, 10.19], [1.77, 0.57, 7.46], [0.5, 9.66, 8.77], [4.87, 8.39, 13.13], [4.87, 1.11, 13.72], [13.16, 9.81, 11.67]], "Se": [[3.58, 2.78, 12.23], [12.91, 3.65, 3.85], [7.0, 6.92, 9.22], [14.23, 11.83, 10.26], [5.61, 5.9, 12.63], [8.37, 12.85, 3.57], [4.85, 12.7, 2.49], [11.45, 0.65, 4.27], [6.5, 2.78, 9.18], [7.31, 9.27, 12.93], [13.8, 9.25, 2.1], [14.7, 1.99, 6.15], [6.83, 6.24, 1.03], [6.32, 11.49, 9.97], [9.67, 4.27, 0.99], [10.17, 7.92, 0.99], [14.3, 2.95, 12.8], [10.86, 9.47, 4.54], [1.02, 12.44, 1.23], [13.61, 13.02, 6.38], [3.66, 8.38, 10.74], [11.57, 1.2, 8.09], [7.24, 9.23, 3.28], [4.43, 11.71, 13.15], [8.42, 1.88, 5.84], [9.48, 12.93, 6.94], [4.16, 14.46, 10.14], [13.3, 7.21, 13.67], [9.76, 6.95, 12.01], [2.0, 14.11, 4.4], [6.7, 2.94, 3.15], [0.94, 1.88, 9.65], [8.19, 13.14, 13.02], [1.83, 4.65, 14.63], [6.67, 3.0, 13.96], [12.61, 14.46, 13.21], [3.66, 1.32, 1.29], [14.66, 1.3, 1.47], [9.29, 0.68, 1.2], [1.68, 14.26, 12.97]], "Te": [[12.83, 9.81, 7.17], [1.13, 9.68, 12.92], [9.93, 4.69, 8.48], [12.09, 11.16, 13.88], [9.79, 13.13, 11.04], [7.89, 0.6, 9.7], [4.82, 6.21, 4.32], [10.19, 10.49, 10.27], [1.76, 7.33, 6.76], [1.9, 11.39, 7.02], [1.5, 5.1, 8.35], [3.73, 2.26, 6.51], [11.1, 7.5, 8.04], [4.26, 9.96, 7.68], [9.2, 5.85, 4.49], [14.24, 7.25, 4.92], [3.09, 8.99, 1.58], [12.87, 5.22, 1.87], [9.39, 11.86, 1.45], [5.49, 13.72, 6.68], [10.07, 2.45, 12.28], [12.78, 4.9, 10.29], [5.91, 11.13, 5.85], [0.53, 6.16, 10.71], [2.31, 9.89, 4.1], [1.9, 3.98, 3.68], [12.6, 5.28, 5.85]]}}, "density": {"method": "The volume that VASP's r²SCAN+rVV10 gave after the learned potential's quench.", "known_error": "It was about 4% under the measured density in 32 chalcogenide glasses and films.", "g_per_cm3": 5.04}, "thermal_conductivity": {"method": "Calculated by the harmonic theory of Allen and Feldman, in r²SCAN+rVV10 without spin, by our plane-wave PAW DFT code. That relaxed the cell's atoms again at its volume, to 0.003 eV/Å, and found its force constants by perturbation theory, at 300 eV and Γ. They were interpolated to 4×4×4 wavevectors, with the long-ranged forces of the Born charges. A mode's diffusivity sums its couplings to the others by the heat flux, and we gave that sum's delta function a Gaussian's standard deviation of 0.33 meV, which is four spacings of the lower half of the modes. The modes have Bose–Einstein statistics, and the structure is frozen at every temperature. Anharmonicity, the long free paths of sound waves, any electrons' heat and a film's interfaces are left out.", "known_error": "It usually reads low, and it failed its check on changes. For about 35 chalcogenide glasses and films at room temperature, it gave a median of about 0.75 of the measured value, and 0.6 to 1.15 for eight in ten. Most bulk selenides read about 0.7, as did Ge₂Sb₂Te₅, the best-measured film, while one laboratory's films and two Te-rich glasses mostly read high. It followed the changes among bulk Ge–Ga–Se glasses, but among like tellurides it did worse than assuming none. Other temperatures are unchecked, and many such glasses soften or crystallise below 600 K.", "at_300_k_w_per_m_k": 0.125, "along_x_y_and_z_at_300_k_w_per_m_k": [0.131, 0.121, 0.122], "by_temperature_w_per_m_k": {"100 K": 0.116, "150 K": 0.121, "200 K": 0.123, "250 K": 0.124, "300 K": 0.125, "400 K": 0.125, "500 K": 0.125, "600 K": 0.126}}, "dielectric_response": {"method": "Perturbation theory in r²SCAN+rVV10 by our DFT code, on one shifted k-point, with the ions' part from the harmonic modes at Γ. One soft mode can dominate that part in a cell.", "known_error": "These weren't checked against measurements, and defect levels in a quenched cell's gap can inflate them. In 99 chalcogenide cells the electronic constant was a median 6% above that of a method in VASP, and the static one 9%. In this cell, the program warned that the k-points may be too few for this response.", "electronic_dielectric_constant": 10.1, "static_dielectric_constant": 18.7, "mean_born_charges_e": {"Ge": 2.5, "Sb": 2.85, "Se": -1.7, "Te": -0.5}}, "run_times": ["r²SCAN+rVV10 relaxation, perturbation theory with a field and Allen–Feldman sums in our DFT code (97 atoms): 1,130 s on 16 vCPUs (AMD EPYC)."]}